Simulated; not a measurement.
{"formula": "NbRhCu", "space_group": "I4mm", "property": "optical response and colour of a metal", "method": {"name": "r²SCAN", "program": "dft", "known_error": "In our tests on 21 metals, its reflectance near 633 nm missed the measured one by 4 percentage points in the median, but by 19 to 28 in copper, TiN and AuAl₂, and in an earlier test by 38 in VN."}, "notes": ["The spectrum is that of independent particles, without local fields or spin–orbit coupling. The free electrons' damping isn't calculated, but taken as 0.1 eV. The transitions between bands are smeared by 0.1 eV, and their lifetimes, which would smooth peaks and dips, are left out.", "A reflectance is a flat surface's at normal incidence, and the colour is that of its mirror reflection in daylight. They and ε are means over polarisations. The film is free-standing and has that mean ε, and the sunlight is AM1.5G. The sphere is far smaller than the wavelength, and a value for a range is a mean over photon energy. The dip is the lowest clear local minimum from 390 to 750 nm, and its place is only rough.", "r²SCAN puts the filled d bands of Cu too high, so any transitions from them begin too low, in a true metal by some tenths of an eV.", "The lowest plasmon is taken as the first energy at which ε₁ rises through zero with an ε₂ under 2, or under 5 if that zero is sharp. The strongest peak of energy loss can lie far higher. Over 8 eV ε₁ often grazes zero, so the plasmon can be many eV wide, and another zero could have counted. Its energy hasn't been tested against measurement."], "values": {"unscreened_plasma_energy_of_free_electrons_eV": 3.6, "least_unscreened_plasma_energy_over_polarisations_eV": 3.26, "polarisation_of_plasmon_and_onset": "across c", "lowest_plasmon_eV": 12.05, "interband_onset_eV": null, "reflectance_percent": {"450 nm": 56, "550 nm": 54, "633 nm": 50, "650 nm": 49}, "permittivity_at_633_nm": {"ε1": 17, "ε2": 21}, "dip_in_reflectance": {"wavelength_nm": 400, "reflectance_percent": 51}, "interband_ε2": {"0.5 eV": 27, "0.75 eV": 42, "1 eV": 33, "1.25 eV": 17, "1.5 eV": 18, "2 eV": 21, "3 eV": 21, "5 eV": 12}, "colour_CIELAB": {"L*": 78, "a*": -3, "b*": -3, "C*": 4}, "sunlight_absorbed_by_an_opaque_piece_percent": 46, "daylight_through_a_10_nm_film_percent": 15, "width_of_hyperbolic_range_eV": 0.0, "absorption_of_a_small_sphere_in_water_um2_per_um3": {"400 to 700 nm": 8.1, "700 to 1350 nm": 4.2}, "mean_interband_ε2_from_800_to_2500_nm": 28}, "structure": {"cell": {"a": 3.274, "c": 8.195}, "sites": [["Nb", "2a", 0, 0, 0], ["Rh", "2a", 0, 0, 0.3409], ["Cu", "2a", 0, 0, 0.6719]], "relaxed_in": "r²SCAN", "starting_structure": "a calculated one from the Alexandria database"}, "ground_state": {"method": "r²SCAN", "program": "dft", "energy_above_hull_meV_per_atom": 52, "magnetic_order": "none"}, "notes_on_the_results": {"notes": ["The free electrons' plasma energy is 3.60 eV (3.8 across c and 3.3 along c). The plasmon is given for light polarised across c, where the crystal conducts best. That polarisation's ε₁ first rises through zero at 0.54 eV, but with an ε₂ of 36 that is too damped to count as a plasmon. The lowest zero that is sharp, or has little loss, is the plasmon at 12.05 eV.", "Up to 8 eV, the mean ε₂ of the transitions between bands has local peaks of 41 at 0.8 eV, 31 at 2.4 eV and 29 at 3.5 eV. For light polarised across c, the ε₂ of the transitions between bands is already over 1 at 0.3 eV, the lowest energy that is looked at, so no onset is given. A clear window, in which it stays under 1 just above the plasmon, is looked for only where the plasmon lies under 5 eV.", "Between 0.5 and 5 eV, a small sphere of it in water absorbs with its most prominent peak at 3.04 eV, where its cross-section for each volume is 14 μm² per μm³ and ε is 1.7 + 20i for the polarisation that absorbs most. By 5 eV that cross-section has risen further, to 44. The sphere's plasmon needs ε₁ near −3.5 and a small ε₂.", "From 0.98 eV to 1.08 eV, ε₁ is negative for one polarisation and positive for another, and that is the widest of several such stretches. But to count as hyperbolic it has to be larger in size than ε₂ in both, and no such range is 0.05 eV wide. Within that stretch it comes nearest at 1.02 eV, where ε is −1.1 + 31i across c and 1.1 + 34i along c."]}, "run_times": {"this_property": ["r²SCAN single point with independent-particle optics (3 atoms, 1,600 k-points, 25 empty bands): 95 s on 4 vCPUs (AMD EPYC)."]}}